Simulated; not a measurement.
{"formula": "Cs2KUBr6", "space_group": "Fm-3m", "property": "electric field gradients and quadrupole couplings", "method": {"name": "r²SCAN+U (U = 1 eV on uranium)", "program": "dft", "known_error": "In our tests on 74 crystals, none a known magnet or with a U, 83 quadrupole couplings lay typically 10% from the measured ones, but small ones can be far off, and in four salts with nearly degenerate d orbitals Fe's Mössbauer splittings were mostly 1.6 to 3 times too large."}, "notes": ["The gradients are for atoms at rest. Vzz is the tensor's principal value of largest size. A coupling is the size of eQVzz/h, for the isotope's tabulated quadrupole moment Q (Stone, IAEA, INDC(NDS)-0833, 2021).", "Spin–orbit coupling is left out, which can move the gradients at and beside U. In our tests it moved some heavy elements' by next to nothing, and Bi's in Bi₂Se₃ by over half.", "The gradients are those of the magnetic state, whose order, uneven filling of the orbitals or slight distortion can give a site a gradient or an asymmetry that the structure's symmetry forbids. Where it makes a site's atoms differ, the largest is given. An NQR line leaves out the hyperfine field of that order, which would split it.", "The remaining notes are on the crystal's structure and ground state.", "The ground state's moments on uranium are the spins alone, without the orbital moments that spin–orbit coupling brings. The real moments on uranium, and their order, may be quite different, or they may vanish.", "In our tests on UO₂, CeO₂ and CeF₃, the gap in r²SCAN+U was about 1 to 3 eV too narrow (against the measured gaps in Chen and Kaltsoyannis, J. Phys. Chem. C 126, 11426, 2022; Lukens et al., Chemical Science, 2023; and Itoh et al., Journal of Luminescence, 2009).", "With spin–orbit coupling a gap in r²SCAN+U is usually too narrow, so it needn't be nearer the real one than the gap without.", "r²SCAN+U can choose the wrong magnetic order, or give one to a crystal that really has none."], "caution": "The crystal's structure or ground state is in some doubt; see the notes after the results.", "values": {"sites": {"Cs": {"Vzz_1e21_V_per_m2": 0.0}, "K": {"Vzz_1e21_V_per_m2": 0.0}, "U": {"Vzz_1e21_V_per_m2": 0.0}, "Br": {"Vzz_1e21_V_per_m2": 4.28, "asymmetry": 0.0, "Vzz_axis": "along ⟨100⟩ (along its bonds to K and U)", "isotope": "79Br", "quadrupole_coupling_size_MHz": 32.0, "highest_NQR_line_MHz": 16.0}}}, "structure": {"cell": {"a": 12.012}, "sites": [["Cs", "8c", 0.25, 0.25, 0.25], ["K", "4a", 0, 0, 0], ["U", "4b", 0.5, 0.5, 0.5], ["Br", "24e", 0.2589, 0, 0]], "relaxed_in": "r²SCAN+U (U = 1 eV on uranium)", "starting_structure": "a calculated one from the Alexandria database"}, "ground_state": {"method": "r²SCAN+U", "program": "dft", "energy_above_hull_meV_per_atom": 29, "magnetic_order": "ferromagnetic", "kind_of_order_is_decided_in_this_method": false}, "notes_on_the_results": {"notes": ["Among the atoms of Br, Vzz lies along 3 different directions.", "By Löwdin's projections, Br's p orbital along the axis of Vzz holds 1.78 electrons, and the two across it 1.86 each on average. These counts move charge from anions to cations, so they compare only between sites with like neighbours, and to about 0.03 electron. In our tests an imbalance of under 0.2 electron followed the gradient poorly.", "The remaining notes are on the crystal's structure and ground state.", "The magnetic order is undecided, since the lowest states are too close to rank with confidence. The spins lie 8.5 Å or more apart and hardly couple, so they would be paramagnetic at all but the lowest temperatures.", "The electrons with a U may settle in several states, and this is the lowest that a search found in this cell."]}, "run_times": {"this_property": ["r²SCAN+U single point with electric field gradients (10 atoms, 128 k-points, spin-polarised): 26 s on 4 vCPUs (Intel Xeon).", "r²SCAN+U single point (10 atoms, 128 k-points, spin-polarised): 34 s on 4 vCPUs (Intel Xeon).", "Together these used 4.0 vCPU-minutes."]}}